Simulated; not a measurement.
{"formula": "Nb4Co2N", "space_group": "Fd-3m", "property": "Raman spectrum", "method": {"name": "harmonic modes at Γ, from force constants by displacements in r²SCAN", "program": "The DFT code, with our own scripts for the modes and their symmetries", "known_error": "In our tests on 8 metals, half of 23 measured Raman lines were met within 2.1%, but three were 13 to 15% off."}, "notes": ["The lines' areas aren't calculated.", "Scattering by magnons is left out.", "The k-points can move a metal's low modes far: in our tests a denser mesh raised one by half in one metal, and made a large imaginary one real in another.", "The remaining notes are on the crystal's structure and ground state.", "r²SCAN can give a metal moments that are too large, or that the real one lacks, and can choose the wrong order."], "caution": "Some of these results are doubtful; see the notes after them.", "structure": {"origin_choice": 2, "cell": {"a": 11.601}, "sites": [["Nb", "16c", 0, 0, 0], ["Nb", "48f", 0.4385, 0.125, 0.125], ["Co", "32e", 0.2076, 0.2076, 0.2076], ["N", "16d", 0.5, 0.5, 0.5]], "relaxed_in": "r²SCAN", "starting_structure": "a calculated one from the Materials Project"}, "values": {"lines_allowed_by_symmetry": 9, "strongest_line_cm-1": null, "strongest_line_percent_of_area": null, "strongest_line_efficiency_1e-9_per_cm_per_sr": null, "total_efficiency_1e-9_per_cm_per_sr": null, "lines": [{"frequency_cm-1": 141, "symmetry": "T2g", "kinetic_energy_and_motion": "Co 67%, Nb 33%"}, {"frequency_cm-1": 148, "symmetry": "Eg", "kinetic_energy_and_motion": "Nb 98%"}, {"frequency_cm-1": 168, "symmetry": "T2g", "kinetic_energy_and_motion": "Nb 75%, Co 25%"}, {"frequency_cm-1": 194, "symmetry": "Eg", "kinetic_energy_and_motion": "Co 98%"}, {"frequency_cm-1": 205, "symmetry": "T2g", "kinetic_energy_and_motion": "Co 86%"}, {"frequency_cm-1": 206, "symmetry": "A1g", "kinetic_energy_and_motion": "Nb 62%, Co 38%"}, {"frequency_cm-1": 222, "symmetry": "T2g", "kinetic_energy_and_motion": "Nb 79%, Co 21%"}, {"frequency_cm-1": 224, "symmetry": "A1g", "kinetic_energy_and_motion": "Co 62%, Nb 38%"}, {"frequency_cm-1": 263, "symmetry": "T2g", "kinetic_energy_and_motion": "Nb 99%"}], "optical_modes_by_where_symmetry_allows_them": {"Raman": "2A1g + 2Eg + 5T2g", "infrared": "8T1u", "neither Raman nor infrared": "4A2u + 4Eu + 3T1g + 5T2u"}}, "ground_state": {"method": "r²SCAN", "program": "dft", "energy_above_hull_meV_per_atom": 0, "magnetic_order": "ferromagnetic"}, "notes_on_the_results": {"notes": ["In r²SCAN the crystal has no gap, so any laser would be in resonance.", "A separate calculation of its harmonic spectrum, by frozen waves, found no imaginary mode at its own wavevectors."]}, "run_times": {"this_property": ["r²SCAN finite-difference Γ-point phonons with their ground state (28 atoms, 6×6×6 k-mesh, spin-polarised): 39 min on 16 vCPUs (Intel Xeon)."]}}